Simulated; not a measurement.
{"what": "The passage of one Zr atom through graphene with a trivacancy.", "series": ["Metals through graphene with a trivacancy (the metal changes)", "Zr through openings in graphene (the opening changes)"], "method": "Plane-wave PAW DFT in our DFT code, with a smooth cutoff about 390 eV, Gaussian smearing of 0.05 eV, a dipole correction and a search for lower electronic states at each minimum and top. Structures, and every value that names no other method, are from r²SCAN+rVV10 on a shifted 2×2 k-mesh, at its own lattice constant. The values of HSE06+rVV10, rev-vdW-DF2, RPBE are single points at those structures, and not their own minima or saddles. HSE06's rVV10 has our DFT code's own fitted damping. RPBE has no dispersion. Each value under energies includes the change that r²SCAN+rVV10 gave on a shifted 4×4 k-mesh. The periodic cell is neutral, with one guest, and the sheet free-standing, with no substrate, metal film or field. Energies are static, with no zero-point or thermal terms, and with collinear spin and no spin–orbit coupling.", "search": "The learned potential PET-MAD-S 1.6 proposed the structures: it dropped the atom on up to ten spots of each face (or of one, where they're alike) and put it at 16 random places in the sheet, all within 2.9 Å of the defect's middle, and relaxed 1 way through, of which 1 had its minima relaxed in DFT. The minima and tops given here were then relaxed in r²SCAN+rVV10, with every atom free and the cell fixed, the tops by a climbing elastic band. The atom was also dropped into the widest channel in r²SCAN+rVV10 itself. The path is the lowest over all those hops, which may be joined through copies by symmetry. Hops that looked far lower than the highest weren't climbed. No path was tried on which the atom stays behind in place of one of the sheet's, so a lower route may exist.", "lab_check": "The barriers are unchecked, as we found no measured one for a metal's passage through a known opening. Against related measurements, mostly on supported sheets or bulk crystals, r²SCAN+rVV10 missed two of our marks. Taking a top under the free atom's energy plus 0.3 eV as passable, it gave 4 of 5 reported outcomes (3 of them inferred with DFT's help), but not the only one that was blocked, Au at bilayer silica. For K on graphene it gave a binding 46% (0.46 eV) stronger, and a height just over 7% lower, than those on graphite, against marks of 25% and 7%. It met our marks on 6 bond lengths in graphene's holes (1.2% off on average; 4 are EXAFS fits of N-doped carbon powders) and on adatoms' sites and magnetism (5 of 6 right, but not Co's site).", "known_errors": "The search can miss a lower path or minimum. A second one, with other random starts and twice the effort, moved 5 of 58 random cases' barriers by over 0.1 eV: one down by 0.4 eV (53%), and four up by 8 to 14%. Another learned potential led DFT to a barrier over 0.1 eV lower in 2 of 27 (by 4 to 5%), and to such a deeper minimum in 1 of 28 (by 7% of its binding). Cells about twice as large moved 10 barriers by 0.05 eV on average (1.5% of their mean, but 45% of the smallest), and their binding energies by up to 7%, though the cases that depend most on the k-mesh weren't among them. In 4 cases VASP, on the same structures, differed by up to 0.02 eV in the barrier (at most 8%) and up to 0.13 eV in the binding energy (29% of that one).", "definitions": "A minimum counts if the guest has pulled none of the sheet's atoms from its place and lies within 3.7 Å of the defect's axis, or else only where no other was found. A landing is the lowest such one that an atom dropped from that side relaxed into, which can lie within the sheet, or at which the proposed paths stopped at over 0.5 Å from the middle on that side, if the way from there has the same top. A barrier is the path's top over that landing, so it leaves out the energy to get away again afterwards. The binding energy is the free atom's and the empty sheet's, less that of the deepest minimum that counts, which needn't lie on the path. A height is over the sheet's middle plane, as that lies about the atom. The solid metal is hcp Zr.", "empty_sheet": {"cell": "C69", "unstrained_lattice_constant_A": 2.455, "faces_are_alike": true, "widest_straight_channel_radius_to_the_nuclei_A": 1.91, "buckling_A": 0.0, "cell_moment_muB": {"r²SCAN+rVV10": 1.0, "HSE06+rVV10": 1.0, "rev-vdW-DF2": 1.0, "RPBE": 1.0}, "about_the_moments": "On the finer k-mesh r²SCAN+rVV10 gives the cell 0.5 μB, so these moments, and the splitting of any levels, come partly from the coarser one.", "work_function_of_the_upper_face_eV": 4.8, "about": "This is the lowest form that was found from starts near the plain cut. One whose atoms have hopped to other sites could be lower.", "largest_move_as_the_opening_relaxed_A": 0.47}, "free_atom_moment_muB": {"r²SCAN+rVV10": 4.0, "HSE06+rVV10": 4.0, "rev-vdW-DF2": 2.0, "RPBE": 2.0}, "outcome": "A negative barrier means that those single points put the top's structure under the landing's, so that they show no barrier at that structure. In r²SCAN+rVV10 the opening holds the atom 7.2 eV more tightly than the perfect sheet does, so getting away costs more than passing.", "energies": {"barrier_from_above_eV": {"r²SCAN+rVV10": 0.03, "HSE06+rVV10": -0.01, "rev-vdW-DF2": 0.07, "RPBE": 0.1}, "binding_energy_eV": {"r²SCAN+rVV10": 9.1, "HSE06+rVV10": 9.51, "rev-vdW-DF2": 9.03, "RPBE": 7.9}, "top_over_the_free_atom_eV": {"r²SCAN+rVV10": -9.07, "HSE06+rVV10": -9.51, "rev-vdW-DF2": -8.96, "RPBE": -7.8}, "deepest_minimum_over_the_solid_metal_eV": {"r²SCAN+rVV10": -3.14}, "top_over_the_solid_metal_eV": {"r²SCAN+rVV10": -3.11}, "deepest_minimum_over_an_adatom_on_the_perfect_sheet_eV": {"r²SCAN+rVV10": -7.24, "HSE06+rVV10": -7.5, "rev-vdW-DF2": -6.88, "RPBE": -6.51}, "top_over_an_adatom_on_the_perfect_sheet_eV": {"r²SCAN+rVV10": -7.21, "HSE06+rVV10": -7.5, "rev-vdW-DF2": -6.81, "RPBE": -6.41}}, "agreement": {"barrier_from_above": "The 4 functionals span 0.11 eV, and differ in sign.", "binding_energy": "The 4 functionals span 1.61 eV (18% of r²SCAN+rVV10's value), and agree on the sign.", "top_over_the_free_atom": "The 4 functionals span 1.71 eV (19% of r²SCAN+rVV10's value), and agree on the sign."}, "landing_from_above": {"height_A": 0.32, "nearest_neighbours_A": {"C": [2.1, 2.12, 2.12, 2.35, 2.46, 2.5]}, "guest_hirshfeld_moment_muB": 0.0, "guest_bader_charge_e": 2.08, "sheet_bonds_opened": ["C–C from 1.81 to 2.56 Å", "C–C from 1.84 to 2.57 Å"], "largest_move_of_a_sheet_atom_A": 0.68, "cell_moment_muB": {"r²SCAN+rVV10": 0.0, "HSE06+rVV10": 0.0, "rev-vdW-DF2": 0.0, "RPBE": 0.0}, "work_function_of_the_upper_face_eV": 4.2}, "top_of_the_path": {"height_A": -0.0, "nearest_neighbours_A": {"C": [2.09, 2.1, 2.1, 2.34, 2.47, 2.47]}, "guest_hirshfeld_moment_muB": 0.0, "guest_bader_charge_e": 2.09, "sheet_bonds_opened": ["C–C from 1.81 to 2.58 Å", "C–C from 1.84 to 2.58 Å"], "largest_move_of_a_sheet_atom_A": 0.59, "cell_moment_muB": {"r²SCAN+rVV10": 0.0, "HSE06+rVV10": 0.0, "rev-vdW-DF2": 0.0, "RPBE": 0.0}, "work_function_of_the_upper_face_eV": 4.29, "energy_of_bending_the_sheet_alone_eV": 2.55}, "path": {"about": "From above to below, in r²SCAN+rVV10, without the finer mesh. Energies count from the landing from above, and the images' include the smearing's entropy.", "steps": [{"minimum_eV": 0.0, "height_A": 0.32, "nearest_neighbours_A": {"C": [2.1, 2.12, 2.12, 2.35, 2.46, 2.5]}}, {"hop": "climbed", "top_eV": 0.03, "images_height_A": [0.32, 0.21, -0.0, -0.21, -0.32], "images_eV": [0.0, 0.01, 0.03, 0.01, 0.0], "images_cell_moment_muB": [0, 0, 0, 0, 0]}, {"minimum_eV": 0.0, "height_A": -0.32, "nearest_neighbours_A": {"C": [2.1, 2.12, 2.12, 2.35, 2.46, 2.5]}}], "crosses_this_far_from_the_axis_A": 0.4, "higher_paths_tops_eV": [0.13]}, "structures": {"about": "Cartesian positions in Å, from r²SCAN+rVV10, of the guest and of 24 of the sheet's atoms about its way.", "cell": [[14.728, 0.0, 0.0], [-7.364, 12.755, 0.0], [0.0, 0.0, 14.0]], "empty": ["C -1.23 2.19 0.00", "C 0.00 1.60 0.00", "C -1.24 3.63 0.00", "C 2.44 -4.03 0.00", "C 1.39 -1.63 0.00", "C 2.46 -2.60 0.00", "C 2.37 -0.11 0.00", "C 3.69 -0.62 0.00", "C 1.23 2.19 0.00", "C 2.40 1.37 0.00", "C 0.00 4.33 0.00", "C 1.24 3.63 0.00", "C 3.74 -2.02 0.00", "C 3.64 2.16 0.00", "C -3.69 -0.61 0.00", "C -2.44 -4.03 0.00", "C -3.74 -2.02 0.00", "C -2.46 -2.60 0.00", "C -2.38 -0.10 0.00", "C -3.65 2.17 0.00", "C -2.40 1.37 0.00", "C 0.00 -3.87 0.00", "C -1.38 -1.64 0.00", "C 0.00 -2.23 0.00"], "landing_from_above": ["Zr 0.02 -0.40 0.36", "C -1.21 2.31 -0.20", "C 0.00 1.63 -0.25", "C -1.23 3.72 -0.16", "C 2.45 -4.13 -0.04", "C 1.21 -2.07 -0.08", "C 2.45 -2.71 -0.05", "C 2.41 0.17 0.25", "C 3.63 -0.54 0.14", "C 1.22 2.31 -0.13", "C 2.45 1.56 0.02", "C 0.00 4.42 -0.15", "C 1.23 3.72 -0.13", "C 3.66 -1.97 0.03", "C 3.68 2.27 -0.01", "C -3.62 -0.55 0.06", "C -2.46 -4.14 0.15", "C -3.67 -1.98 0.18", "C -2.46 -2.72 0.28", "C -2.39 0.14 -0.04", "C -3.67 2.27 -0.07", "C -2.44 1.55 -0.11", "C -0.01 -4.17 0.08", "C -1.24 -2.10 0.48", "C -0.01 -2.75 0.17"], "top_of_the_path": ["Zr 0.00 -0.43 0.00", "C -1.22 2.33 -0.02", "C 0.00 1.68 0.02", "C -1.23 3.74 0.00", "C 2.46 -4.14 -0.10", "C 1.22 -2.10 -0.31", "C 2.46 -2.72 -0.18", "C 2.39 0.15 0.15", "C 3.62 -0.55 0.04", "C 1.22 2.33 0.04", "C 2.44 1.56 0.08", "C 0.00 4.43 0.01", "C 1.23 3.73 0.02", "C 3.66 -1.98 -0.08", "C 3.67 2.27 0.04", "C -3.62 -0.55 -0.04", "C -2.46 -4.14 0.09", "C -3.66 -1.98 0.08", "C -2.46 -2.72 0.17", "C -2.39 0.15 -0.15", "C -3.67 2.27 -0.03", "C -2.45 1.56 -0.06", "C 0.00 -4.19 -0.01", "C -1.22 -2.10 0.30", "C 0.00 -2.77 -0.01"]}, "run_times": ["relaxation with r²SCAN+rVV10 in our DFT code (2 atoms): 4 s on 8 vCPUs (AMD EPYC).", "starting structures, relaxed by the learned potential PET-MAD-S 1.6 (69 atoms): 50 s on 4 vCPUs (AMD EPYC).", "r²SCAN+rVV10 relaxations in our DFT code, with searches for lower electronic states, 21 runs (69 to 70 atoms): 84 to 650 s each on 16 vCPUs (AMD EPYC, AMD EPYC 9755).", "a search for resting places and paths, by the learned potential PET-MAD-S 1.6 (70 atoms): 131 s on 8 vCPUs (Intel Xeon).", "r²SCAN+rVV10 climbing elastic band in our DFT code, with a search for lower electronic states at its top, 2 runs (70 atoms): 386 to 718 s each on 16 vCPUs (Intel Xeon).", "single points in our DFT code, with searches for lower electronic states, by r²SCAN+rVV10, rev-vdW-DF2, RPBE, 4 runs (1 to 70 atoms): 99 to 672 s each on 16 vCPUs (AMD EPYC, Intel Xeon).", "HSE06+rVV10 single point in our DFT code, started from r²SCAN+rVV10's, with searches for lower electronic states, 2 runs (70 atoms): 27 to 28 s each on one H100.", "single points in our DFT code, with searches for lower electronic states, by r²SCAN+rVV10 (69 atoms): 337 s on 16 vCPUs (Intel Xeon).", "HSE06+rVV10 single point in our DFT code, started from r²SCAN+rVV10's, with searches for lower electronic states, 2 runs (1 to 69 atoms): 13 to 24 s each on one H200.", "r²SCAN+rVV10 single points of the free atom in our DFT code, from 2 starts of its spin, with searches for lower electronic states (1 atoms): 224 s on 8 vCPUs (Intel Xeon).", "rev-vdW-DF2 single points of the free atom in our DFT code, from 2 starts of its spin, with searches for lower electronic states (1 atoms): 248 s on 8 vCPUs (Intel Xeon).", "RPBE single points of the free atom in our DFT code, from 2 starts of its spin, with searches for lower electronic states (1 atoms): 140 s on 8 vCPUs (Intel Xeon).", "HSE06+rVV10 single points of the free atom in our DFT code, from 2 starts of its spin, with searches for lower electronic states (1 atoms): 227 s on 8 vCPUs (AMD EPYC).", "r²SCAN+rVV10 relaxation of the solid metal in our DFT code (2 atoms): 18 s on 8 vCPUs (Intel Xeon)."]}